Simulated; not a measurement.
{"formula": "Mg5In", "space_group": "P-62m", "property": "Bader charges", "method": {"name": "r²SCAN, with Bader's analysis of the density", "program": "our DFT code", "known_error": "In our tests on over 100 crystals, our DFT code's and VASP's mean charges of an element differed by 0.01 e in the median, and by about 0.3 e at most, in perchlorates, where our DFT code's match a calculation with all the electrons."}, "notes": ["A Bader charge is not an oxidation state: in a salt it's usually smaller, and in an alloy it also counts how the atoms share the space.", "Our own script averages the atoms' charges, and gives any maximum of the density on a bond between two like atoms of a non-metal or metalloid to those atoms.", "Electrons between the atoms, as in an electride, count as an atom's unless the density has a maximum there."], "caution": "Some of these results are doubtful; see the notes after them.", "values": {"mean_charges_e": {"Mg": null, "In": -3.18}, "mean_basin_volumes_Å3": {"Mg": 13.4, "In": 54.7}, "electrons_outside_the_atoms_per_formula_unit": null}, "structure": {"cell": {"a": 5.503, "c": 5.141}, "sites": [["Mg", "2c", "1/3", "2/3", 0], ["Mg", "3g", 0.3316, 0, 0.5], ["In", "1a", 0, 0, 0]], "relaxed_in": "r²SCAN", "starting_structure": "a calculated one from the Open Quantum Materials Database"}, "ground_state": {"method": "r²SCAN", "program": "our DFT code", "energy_above_hull_meV_per_atom": 17, "magnetic_order": "none"}, "notes_on_the_results": {"notes": ["The density has maxima away from the nuclei, whose 1.33 electrons per formula unit belong to no atom.", "Some are so faint that a small change of the density could remove them. Mg has +0.90 e with them and about +0.64 without, so its charge is not settled.", "The basins leave out 10% of the cell, where the density is under 0.001 electrons per bohr³ or belongs to no atom."]}, "run_times": {"this_property": ["Our DFT code, r²SCAN single point with Bader charges (6 atoms, 810 k-points): 38 s on 4 vCPUs (Intel Xeon)."]}}